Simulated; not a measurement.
{"formula": "HfMn3Pd12", "space_group": "P4/mmm", "property": "Bader charges", "method": {"name": "r²SCAN, with Bader's analysis of the density", "program": "our DFT code", "known_error": "In our tests on over 100 crystals, our DFT code's and VASP's mean charges of an element differed by 0.01 e in the median, and by about 0.3 e at most, in perchlorates, where our DFT code's match a calculation with all the electrons."}, "notes": ["Sites are numbered by element in the order of the structure's list, and are given only where an element's atoms differ by 0.05 e or more.", "A Bader charge is not an oxidation state: in a salt it's usually smaller, and in an alloy it also counts how the atoms share the space.", "Our own script averages the atoms' charges, and gives any maximum of the density on a bond between two like atoms of a non-metal or metalloid to those atoms.", "Electrons between the atoms, as in an electride, count as an atom's unless the density has a maximum there.", "The values leave out spin–orbit coupling.", "The remaining notes are on the crystal's structure and ground state.", "r²SCAN can give a metal moments that are too large, or that the real one lacks, and can choose the wrong order."], "caution": "The crystal's structure or ground state is in some doubt; see the notes after the results.", "structure": {"cell": {"a": 3.933, "c": 15.633}, "sites": [["Hf", "1a", 0, 0, 0], ["Mn", "1b", 0, 0, 0.5], ["Mn", "2g", 0, 0, 0.254], ["Pd", "1c", 0.5, 0.5, 0], ["Pd", "1d", 0.5, 0.5, 0.5], ["Pd", "2h", 0.5, 0.5, 0.252], ["Pd", "4i", 0, 0.5, 0.1271], ["Pd", "4i", 0, 0.5, 0.3767]], "relaxed_in": "r²SCAN", "starting_structure": "a calculated one from the Alexandria database"}, "values": {"mean_charges_e": {"Hf": 1.86, "Mn": 0.96, "Pd": -0.4}, "charges_of_unlike_sites_e": {"Pd1": -0.57, "Pd2": -0.31, "Pd3": -0.34, "Pd4": -0.46, "Pd5": -0.33}, "mean_basin_volumes_Å3": {"Hf": 12.1, "Mn": 11.0, "Pd": 16.4}}, "ground_state": {"method": "r²SCAN", "program": "our DFT code", "energy_above_hull_meV_per_atom": 5, "magnetic_order": "antiferromagnetic", "kind_of_order_is_decided_in_this_method": false}, "notes_on_the_results": {"notes": ["The remaining notes are on the crystal's structure and ground state.", "The magnetic order is undecided, since the lowest states are too close to rank with confidence."]}, "run_times": {"this_property": ["Our DFT code, r²SCAN single point with Bader charges (32 atoms, 576 k-points, spin-polarised): 7.1 min on 16 vCPUs (Intel Xeon)."]}}